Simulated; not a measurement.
{"formula": "Nb3IrPt2", "space_group": "P4/mmm", "property": "optical response and colour of a metal", "method": {"name": "r²SCAN", "program": "dft", "known_error": "In our tests on 21 metals, its reflectance near 633 nm missed the measured one by 4 percentage points in the median, but by 19 to 28 in copper, TiN and AuAl₂, and in an earlier test by 38 in VN."}, "notes": ["The spectrum is that of independent particles, without local fields or spin–orbit coupling. The free electrons' damping isn't calculated, but taken as 0.1 eV. The transitions between bands are smeared by 0.1 eV, and their lifetimes, which would smooth peaks and dips, are left out.", "A reflectance is a flat surface's at normal incidence, and the colour is that of its mirror reflection in daylight. They and ε are means over polarisations. The film is free-standing and has that mean ε, and the sunlight is AM1.5G. The sphere is far smaller than the wavelength, and a value for a range is a mean over photon energy.", "The lowest plasmon is taken as the first energy at which ε₁ rises through zero with an ε₂ under 2, or under 5 if that zero is sharp. The strongest peak of energy loss can lie far higher. Over 8 eV ε₁ often grazes zero, so the plasmon can be many eV wide, and another zero could have counted. Its energy hasn't been tested against measurement."], "values": {"unscreened_plasma_energy_of_free_electrons_eV": 6.25, "least_unscreened_plasma_energy_over_polarisations_eV": 4.69, "polarisation_of_plasmon_and_onset": "across c", "lowest_plasmon_eV": 13.52, "interband_onset_eV": null, "reflectance_percent": {"450 nm": 56, "550 nm": 60, "633 nm": 61, "650 nm": 61}, "permittivity_at_633_nm": {"ε1": -3.0, "ε2": 33}, "interband_ε2": {"0.5 eV": 54, "0.75 eV": 40, "1 eV": 32, "1.25 eV": 32, "1.5 eV": 34, "2 eV": 31, "3 eV": 19, "5 eV": 14}, "plasmonic_quality_−ε1/ε2_at_633_nm": 0.09, "colour_CIELAB": {"L*": 82, "a*": -1, "b*": 3, "C*": 4}, "sunlight_absorbed_by_an_opaque_piece_percent": 36, "daylight_through_a_10_nm_film_percent": 15, "width_of_hyperbolic_range_eV": 0.0, "absorption_of_a_small_sphere_in_water_um2_per_um3": {"400 to 700 nm": 11, "700 to 1350 nm": 4.3}, "mean_interband_ε2_from_800_to_2500_nm": 37}, "structure": {"cell": {"a": 2.821, "c": 12.109}, "sites": [["Nb", "1a", 0, 0, 0], ["Nb", "2g", 0, 0, 0.34], ["Ir", "1d", 0.5, 0.5, 0.5], ["Pt", "2h", 0.5, 0.5, 0.1675]], "relaxed_in": "r²SCAN", "starting_structure": "a calculated one from the Alexandria database"}, "ground_state": {"method": "r²SCAN", "program": "dft", "energy_above_hull_meV_per_atom": 0, "magnetic_order": "none"}, "notes_on_the_results": {"notes": ["The free electrons' plasma energy is 6.25 eV (6.9 across c and 4.7 along c). The plasmon is given for light polarised across c, where the crystal conducts best. That polarisation's ε₁ first rises through zero at 1.12 eV, but with an ε₂ of 33 that is too damped to count as a plasmon. The lowest zero that is sharp, or has little loss, is the plasmon at 13.52 eV.", "For light polarised across c, the ε₂ of the transitions between bands is already over 1 at 0.3 eV, the lowest energy that is looked at, so no onset is given. A clear window, in which it stays under 1 just above the plasmon, is looked for only where the plasmon lies under 5 eV.", "At 633 nm, by axis, ε is −5.4 + 39i across c and 1.9 + 19i along c. Depending on the polarisation, it reflects 66% across c and 51% along c, a contrast of 15 points.", "The absorption of a small sphere of it in water has no strong, clear peak between 0.5 and 5 eV, but rises to 37 μm² per μm³ by 5 eV. The sphere's plasmon needs ε₁ near −3.5 and a small ε₂.", "From 1.79 eV to 5.12 eV, ε₁ is negative for one polarisation and positive for another, and that is the widest of several such stretches. But to count as hyperbolic it has to be larger in size than ε₂ in both, and no such range is 0.05 eV wide. Within that stretch it comes nearest at 4.08 eV, where ε is −5.8 + 16i across c and 4.3 + 14i along c."]}, "run_times": {"this_property": ["r²SCAN single point with independent-particle optics (6 atoms, 676 k-points, 60 empty bands, k·p interpolation between the k-points): 8.7 min on 4 vCPUs (AMD EPYC)."]}}